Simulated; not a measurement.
{"guest": "B", "face": "NiSi(111)", "about": "B in place of Si, from the face inwards. That bears on whether it gathers at the face of a growing film of NiSi, or is buried in it. The face was cut from the crystal with a = 5.16, b = 3.36, c = 5.60 Å, with Ni and Si outermost.", "method": "Plane-wave PAW DFT in VASP 6.6.1, with its usual datasets at 450 eV. rev-vdW-DF2 made the structures, from the proposals of the learned potential PET-MAD. RPBE, BEEF-vdW and r²SCAN+rVV10 are single points on those, with all lengths scaled to each one's own lattice. The face is an ideal one, in a small cell with no other defect, and energies are electronic unless they say otherwise. The slab is Ni36Si40, 10.7 Å thick with its lowest 26 atoms held, in a cell of 0.77 nm² by 24.3 Å. Its k-mesh is 2×3 shifted for structures and 4×5 shifted for energies, which are extrapolated from a Gaussian smearing of 0.2 eV, and have a dipole correction. The slab's runs have no spin, and each state was tested for a magnet from one start in rev-vdW-DF2. As the clean slab relaxed, an atom moved by 0.33 Å from the ideal cut. Against rev-vdW-DF2's, lengths are +1.0% in RPBE, +0.5% in BEEF-vdW, -0.8% in r²SCAN+rVV10. The guest is counted from BH3 less 3/2 H2, in the gas, and the atom that it replaces from solid Si, which needn't be in equilibrium with this compound.", "search": "One Si atom was replaced in each of 4 of its planes. At each site, PET-MAD relaxed 32 starts up to 1.5 Å off the site, and DFT the lowest one or two that stayed within 2.4 Å of it and left the other atoms on theirs. Any structure in which whole planes of the film had slid was set aside, even if lower, since these values are for the unfaulted film. The guest may be lower between the atoms, on top of the face, or where a neighbour has filled the site, none of which is sought here, and nor is any barrier.", "known_errors": ["Our check against measurements, mostly quoted ones, had only lone atoms in pure metals, with no halogen and only two on a lattice site. It added the interstitials' zero-point energies. For the deepest H's energy against the enthalpy of solution in the bulk, in 14 cases (H), rev-vdW-DF2 was off by a mean 0.11 eV (24% of their mean size), and by 21% in the changes between them, which met our mark. The first figure is 42% in RPBE, 52% in BEEF-vdW and 23% in r²SCAN+rVV10. For the face's state against the deepest, beside the enthalpy of segregation, in 15 cases (C, S, Si and H), rev-vdW-DF2 was off by a mean 0.29 eV (23% of their mean size), and by 56% in the changes between them, which missed our mark. The first figure is 25% in RPBE, 25% in BEEF-vdW and 30% in r²SCAN+rVV10. Those on a lattice site were off by 0.70 eV (50%) and 0.75 eV (79%), against measurements that we had marked beforehand as weak.", "In random samples, the differences between a case's states and tops moved by a mean 0.01 eV (1% of their mean size) and at most 0.10 eV, in 174 cases, with two more k-points each way in rev-vdW-DF2. Lone atoms' formation energies then moved by a mean 0.01 eV (1% of their mean size) and at most 0.14 eV, in 171 cases. The Bader charges' grid wasn't tested.", "Our DFT code, a second code with its own datasets, differed on the energies between states and tops by a mean 0.02 eV (1% of their mean size) and at most 0.14 eV, in 122 cases, and in r²SCAN+rVV10 by a mean 0.02 eV (1% of their mean size) and at most 0.15 eV, in 122 cases. It didn't repeat the formation energies.", "On lattice sites, a larger slab moved those differences in rev-vdW-DF2 by a mean 0.11 eV (13% of their mean size) and at most 0.53 eV, in 18 cases, and the formation energies by a mean 0.09 eV (5% of their mean size) and at most 0.59 eV, in 20 cases.", "Between the atoms, a larger slab moved those differences in rev-vdW-DF2 by a mean 0.08 eV (4% of their mean size) and at most 0.37 eV, in 9 cases, and the formation energies by a mean 0.05 eV (4% of their mean size) and at most 0.20 eV, in 9 cases.", "With three times the starts, on the same potential, 1 of 119 states and 1 of 15 tops were new or over 0.05 eV lower."], "sites": [{"site_under_the_outermost_atoms_Å": 0.0, "the_guest_lies": "in the site", "formation_energy_eV": {"rev-vdW-DF2": -0.21, "RPBE": -0.04, "BEEF-vdW": -0.09, "r²SCAN+rVV10": -0.22, "range": "0.18 eV, 129% of their mean size", "signs": "agree"}, "energy_over_that_at_4.9_Å_eV": {"rev-vdW-DF2": -0.46, "RPBE": -0.55, "BEEF-vdW": -0.54, "r²SCAN+rVV10": -0.56, "range": "0.10 eV, 19% of their mean size", "signs": "agree"}, "in_rev-vdW-DF2": {"move_off_the_site_Å": 0.72, "height_over_the_clean_face's_outermost_atoms_Å": -0.68, "nearest_neighbours_Å": {"Ni": [2.0, 2.03, 2.11, 2.12], "Si": [2.2]}, "bader_charge_e": -0.18, "largest_move_of_a_film_atom_Å": 0.17, "it_and_its_neighbours_Å": "B 0.00 0.00 -0.68; Ni 1.01 -1.72 -0.57; Ni -0.27 1.78 -1.61; Ni -2.03 0.45 -0.31; Ni 1.95 0.45 -1.39; Si -1.32 -1.75 -0.52"}}, {"site_under_the_outermost_atoms_Å": 0.3, "the_guest_lies": "in the site", "formation_energy_eV": {"rev-vdW-DF2": 0.36, "RPBE": 0.5, "BEEF-vdW": 0.42, "r²SCAN+rVV10": 0.44, "range": "0.14 eV, 33% of their mean size", "signs": "agree"}, "energy_over_that_at_4.9_Å_eV": {"rev-vdW-DF2": 0.1, "RPBE": -0.02, "BEEF-vdW": -0.04, "r²SCAN+rVV10": 0.09, "range": "0.14 eV, of values near zero", "signs": "differ"}, "in_rev-vdW-DF2": {"move_off_the_site_Å": 0.57, "height_over_the_clean_face's_outermost_atoms_Å": -0.64, "nearest_neighbours_Å": {"Ni": [1.96, 2.09, 2.09, 2.17], "Si": [2.21]}, "bader_charge_e": -0.24, "largest_move_of_a_film_atom_Å": 0.6, "it_and_its_neighbours_Å": "B 0.00 0.00 -0.64; Ni 0.31 1.94 -0.65; Ni 0.64 0.35 -2.60; Ni -0.30 -1.82 -1.62; Ni 2.14 0.23 -0.40; Si -2.00 -0.86 -0.25"}}, {"site_under_the_outermost_atoms_Å": 2.5, "the_guest_lies": "in the site", "formation_energy_eV": {"rev-vdW-DF2": 0.21, "RPBE": 0.47, "BEEF-vdW": 0.39, "r²SCAN+rVV10": 0.3, "range": "0.26 eV, 76% of their mean size", "signs": "agree"}, "energy_over_that_at_4.9_Å_eV": {"rev-vdW-DF2": -0.05, "RPBE": -0.05, "BEEF-vdW": -0.06, "r²SCAN+rVV10": -0.05, "range": "0.01 eV, of values near zero", "signs": "agree"}, "in_rev-vdW-DF2": {"move_off_the_site_Å": 0.15, "height_over_the_clean_face's_outermost_atoms_Å": -2.6, "nearest_neighbours_Å": {"Ni": [2.03, 2.09, 2.21, 2.22, 2.22, 2.32]}, "bader_charge_e": -0.09, "largest_move_of_a_film_atom_Å": 0.38, "it_and_its_neighbours_Å": "B 0.00 0.00 -2.60; Ni -0.42 0.33 -0.64; Ni 1.61 0.17 -3.93; Ni -0.57 1.51 -4.11; Ni 0.73 -2.06 -3.02; Ni -2.21 0.20 -2.62; Ni 1.43 1.67 -1.86"}}, {"site_under_the_outermost_atoms_Å": 4.9, "the_guest_lies": "in the site", "formation_energy_eV": {"rev-vdW-DF2": 0.26, "RPBE": 0.51, "BEEF-vdW": 0.46, "r²SCAN+rVV10": 0.34, "range": "0.25 eV, 64% of their mean size", "signs": "agree"}, "in_rev-vdW-DF2": {"move_off_the_site_Å": 0.14, "height_over_the_clean_face's_outermost_atoms_Å": -5.06, "nearest_neighbours_Å": {"Ni": [2.08, 2.13, 2.2, 2.22, 2.25, 2.27]}, "bader_charge_e": -0.1, "largest_move_of_a_film_atom_Å": 0.36, "it_and_its_neighbours_Å": "B 0.00 0.00 -5.06; Ni 1.58 0.13 -6.40; Ni -0.32 0.31 -2.97; Ni -2.20 0.16 -5.08; Ni -0.60 1.47 -6.61; Ni 0.70 -2.09 -5.52; Ni 1.41 1.63 -4.32"}}], "run_times": ["rev-vdW-DF2 single points on a crystal at several volumes in VASP, 2 runs (2 to 8 atoms): 395 to 1,259 s each on 16 vCPUs (AMD EPYC).", "RPBE single points on a crystal at several volumes in VASP, 2 runs (2 to 8 atoms): 23 to 200 s each on 16 vCPUs (AMD EPYC).", "BEEF-vdW single points on a crystal at several volumes in VASP, 2 runs (2 to 8 atoms): 395 to 592 s each on 16 vCPUs (AMD EPYC).", "r²SCAN+rVV10 single points on a crystal at several volumes in VASP, 2 runs (2 to 8 atoms): 367 to 719 s each on 16 vCPUs (AMD EPYC).", "a search with the learned potential PET-MAD, 5 runs (76 atoms): 57 to 93 s each on 16 vCPUs (AMD EPYC).", "rev-vdW-DF2 relaxation of a slab in VASP, with the learned potential PET-MAD choosing the steps, 7 runs (76 atoms): 542 to 1,375 s each on 16 vCPUs (AMD EPYC, Intel Xeon).", "rev-vdW-DF2 single point on a slab in VASP, with Bader's charges by critic2, 5 runs (76 atoms): 779 to 959 s each on 16 vCPUs (AMD EPYC).", "RPBE, BEEF-vdW and r²SCAN+rVV10 single points on a slab in VASP, 5 runs (76 atoms): 3,135 to 4,582 s each on 16 vCPUs (AMD EPYC, Intel Xeon).", "rev-vdW-DF2 test for spin in VASP, 5 runs (76 atoms): 1,694 to 4,757 s each on 16 vCPUs (AMD EPYC, Intel Xeon).", "rev-vdW-DF2 relaxation of a molecule, and its single points in four functionals, in VASP, 2 runs (2 to 4 atoms): 132 to 462 s each on 16 vCPUs (AMD EPYC)."]}